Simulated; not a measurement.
{"material": "amorphous Mg₀.₆Ti₀.₄O₁.₄ on GaAs", "family": "amorphous insulators on silicon, germanium and other cubic channels", "design": {"channel": "GaAs", "host": "Mg", "guest": "Ti", "share": 0.4, "nitrogen": 0}, "what": "one cell of amorphous Mg₀.₆Ti₀.₄O₁.₄", "formula": "Mg30Ti20O70", "method": "Quenched from the melt with the learned potential PET-MAD, which also gave the vibrations, and relaxed with its cell in r²SCAN (our DFT code). The gap with vibrations is from one snapshot, so its difference from the gap at rest is noisy. A gap is at Γ. It passes over one filled level for every 20 anions, and up to as many empty ones that are spread over fewer than ten atoms. The optical permittivity is from r²SCAN in VASP.", "check_against_measurements": {"summary": "This method failed its check, against internal photoemission from one group on 12 channels and photoemission from seven groups on silicon. Between channels, a change in the insulator's conduction edge over the channel's valence edge was 0.68 eV off (root mean square), where 0.5 was allowed and predicting no change gives 0.70. A change of insulator was 0.69 eV off for electrons, against 0.64, and 0.87 for holes, against 0.92. Without silica, both were about twice as far off as predicting no change. Against internal photoemission, the conduction edges of insulators other than silica lay 0.5 eV too low on silicon, on average, and 0.5 eV too high on germanium. Barriers for holes were 0.7 eV too high on average, and Al₂O₃'s and HfO₂'s on silicon 0.9 to 2.3 eV too high. Nine of the alloy channels weren't compared, SiGe among them. The channel's gap, which the barrier for electrons subtracts, is unchecked, as are the density, the permittivity and the bonds.", "properties": {}}, "caveats": ["By our own rule, a cell is partly crystallised if its cations' strongest Bragg peak is over half a perfect crystal's. Glassy ones have 0.15 to 0.4 of it, and some lie between.", "The hybrid's gaps of these glasses can miss those of real films by about 2 eV either way. Silica's is 9.9 eV against a measured 8.9 (Afanas'ev and Stesmans, 2000)."], "quench_ps": 14.7, "partly_crystallised": false, "density_g_cm3": 3.162, "optical_permittivity_zz": 3.556, "gap_ev": {"r2scan": 4.028, "hse06": 5.299, "dielectric_dependent_pbe0": 6.392, "dielectric_dependent_pbe0_with_vibrations": 5.954}, "cations": {"Mg": {"anions_around": 4.767, "median_bond_angstrom": 2.027}, "Ti": {"anions_around": 5.05, "median_bond_angstrom": 1.886}}, "largest_force_left_ev_angstrom": 0.02, "structure_from_learned_potential": {"lattice_angstrom": [[11.403, 0.0, 0.0], [0.0, 11.403, 0.0], [0.0, 0.0, 11.403]], "sites_fractional": [["O", 0.6878, 0.7226, 0.1828], ["O", 0.002, 0.4267, 0.9387], ["Ti", 0.7831, 0.3913, 0.602], ["O", 0.1806, 0.2713, 0.9968], ["O", 0.5645, 0.5748, 0.0412], ["Mg", 0.6531, 0.1197, 0.618], ["Mg", 0.0292, 0.7111, 0.1737], ["O", 0.8276, 0.4866, 0.1651], ["O", 0.8081, 0.9399, 0.3195], ["Ti", 0.9639, 0.2551, 0.4602], ["O", 0.3662, 0.1636, 0.5016], ["O", 0.7876, 0.3504, 0.4446], ["Mg", 0.634, 0.8287, 0.5457], ["O", 0.8467, 0.4518, 0.7692], ["Mg", 0.5024, 0.1321, 0.8653], ["O", 0.0876, 0.9375, 0.393], ["Mg", 0.284, 0.4383, 0.772], ["O", 0.7052, 0.2712, 0.6846], ["O", 0.7807, 0.5565, 0.5839], ["Mg", 0.096, 0.2365, 0.1491], ["Mg", 0.3303, 0.1645, 0.0537], ["Ti", 0.4789, 0.0723, 0.4181], ["Mg", 0.1269, 0.0334, 0.5578], ["Mg", 0.6592, 0.8847, 0.8138], ["Mg", 0.4711, 0.6603, 0.735], ["O", 0.9403, 0.3232, 0.6118], ["O", 0.7334, 0.9684, 0.6004], ["O", 0.1458, 0.4215, 0.169], ["Mg", 0.6691, 0.5545, 0.1873], ["O", 0.2905, 0.9988, 0.0958], ["Ti", 0.3588, 0.1701, 0.6607], ["O", 0.9364, 0.8053, 0.5407], ["O", 0.5173, 0.7859, 0.8517], ["Ti", 0.8576, 0.8822, 0.6588], ["O", 0.2981, 0.5887, 0.6918], ["Mg", 0.5465, 0.2398, 0.1719], ["Ti", 0.5751, 0.4198, 0.9404], ["O", 0.9244, 0.2581, 0.1489], ["O", 0.5382, 0.5104, 0.8064], ["O", 0.1073, 0.6193, 0.0364], ["Mg", 0.5421, 0.3654, 0.7003], ["Mg", 0.5994, 0.7483, 0.0316], ["Ti", 0.4019, 0.5467, 0.0558], ["Mg", 0.8825, 0.6504, 0.4838], ["O", 0.0311, 0.8312, 0.9529], ["Ti", 0.1831, 0.186, 0.8493], ["O", 0.9682, 0.0139, 0.6258], ["O", 0.5983, 0.4183, 0.5479], ["O", 0.746, 0.0661, 0.1312], ["O", 0.5377, 0.0674, 0.2677], ["Mg", 0.7148, 0.1037, 0.3143], ["O", 0.6606, 0.0609, 0.8783], ["Ti", 0.9715, 0.3507, 0.785], ["Mg", 0.1125, 0.4932, 0.3631], ["Ti", 0.1276, 0.7181, 0.9036], ["O", 0.9881, 0.371, 0.3499], ["O", 0.3518, 0.543, 0.2082], ["O", 0.7154, 0.8662, 0.9788], ["O", 0.5104, 0.132, 0.0431], ["O", 0.3721, 0.7947, 0.3044], ["Mg", 0.8539, 0.4924, 0.9913], ["Mg", 0.8006, 0.6171, 0.7513], ["O", 0.4967, 0.0978, 0.6942], ["Ti", 0.7907, 0.7814, 0.2873], ["O", 0.1372, 0.3351, 0.7741], ["O", 0.0945, 0.0668, 0.8986], ["O", 0.2085, 0.1126, 0.6881], ["O", 0.6097, 0.164, 0.4576], ["O", 0.5121, 0.7015, 0.5689], ["O", 0.0739, 0.6738, 0.7579], ["Ti", 0.1686, 0.6548, 0.6268], ["O", 0.7377, 0.7695, 0.6996], ["O", 0.2432, 0.8218, 0.8948], ["O", 0.2233, 0.7798, 0.5436], ["Mg", 0.4219, 0.9535, 0.2028], ["Mg", 0.9198, 0.9798, 0.448], ["O", 0.9064, 0.2162, 0.8318], ["O", 0.2882, 0.4948, 0.9427], ["Mg", 0.9006, 0.0056, 0.1775], ["O", 0.3073, 0.0309, 0.3322], ["O", 0.6947, 0.2799, 0.2544], ["O", 0.8749, 0.1416, 0.3945], ["O", 0.3344, 0.1497, 0.8736], ["Ti", 0.865, 0.8082, 0.9664], ["Mg", 0.083, 0.7621, 0.4241], ["Mg", 0.3902, 0.7934, 0.4816], ["O", 0.4705, 0.3176, 0.3134], ["Ti", 0.6328, 0.0157, 0.0378], ["Mg", 0.2498, 0.2041, 0.3862], ["Mg", 0.733, 0.2388, 0.859], ["Mg", 0.1561, 0.9447, 0.0032], ["O", 0.7219, 0.7309, 0.427], ["O", 0.5573, 0.2882, 0.8566], ["O", 0.3766, 0.3236, 0.6897], ["Ti", 0.3299, 0.3796, 0.2554], ["Mg", 0.9607, 0.0572, 0.7953], ["O", 0.501, 0.9309, 0.4818], ["O", 0.6205, 0.5022, 0.3397], ["Mg", 0.6251, 0.5908, 0.4927], ["O", 0.3653, 0.7051, 0.0644], ["O", 0.871, 0.9118, 0.8214], ["O", 0.273, 0.2337, 0.21], ["O", 0.0695, 0.5923, 0.5128], ["O", 0.1646, 0.829, 0.1738], ["Mg", 0.3958, 0.8451, 0.9597], ["Ti", 0.8506, 0.3488, 0.2432], ["O", 0.8989, 0.83, 0.1273], ["O", 0.4633, 0.3803, 0.0711], ["O", 0.2511, 0.3885, 0.3858], ["Ti", 0.615, 0.3551, 0.3968], ["O", 0.8379, 0.6568, 0.925], ["O", 0.1022, 0.1779, 0.4636], ["Ti", 0.1765, 0.9727, 0.2551], ["Ti", 0.282, 0.708, 0.2149], ["Ti", 0.142, 0.4465, 0.0165], ["O", 0.7239, 0.3833, 0.9688], ["O", 0.0681, 0.0593, 0.1757], ["O", 0.5188, 0.8976, 0.0734], ["O", 0.1587, 0.6485, 0.2994], ["O", 0.9321, 0.7013, 0.3213]]}, "structure_after_r2scan": {"lattice_angstrom": [[11.489, 0.062, -0.012], [0.062, 11.228, -0.036], [-0.012, -0.036, 11.425]], "sites_fractional": [["O", 0.6872, 0.7236, 0.183], ["O", 0.0032, 0.4205, 0.9379], ["Ti", 0.7849, 0.3921, 0.5968], ["O", 0.1841, 0.2638, 0.9904], ["O", 0.5639, 0.5803, 0.0363], ["Mg", 0.6628, 0.1184, 0.6116], ["Mg", 0.0276, 0.7007, 0.1848], ["O", 0.8312, 0.4907, 0.17], ["O", 0.8039, 0.9426, 0.3188], ["Ti", 0.9744, 0.2521, 0.4594], ["O", 0.371, 0.1681, 0.4935], ["O", 0.7866, 0.3669, 0.4367], ["Mg", 0.6325, 0.8357, 0.5448], ["O", 0.8479, 0.4532, 0.7628], ["Mg", 0.5074, 0.1412, 0.8591], ["O", 0.0607, 0.9225, 0.396], ["Mg", 0.2756, 0.4425, 0.7651], ["O", 0.7065, 0.2735, 0.6774], ["O", 0.7592, 0.5569, 0.5873], ["Mg", 0.0991, 0.228, 0.1415], ["Mg", 0.3331, 0.1602, 0.0428], ["Ti", 0.4915, 0.0851, 0.418], ["Mg", 0.1317, 0.003, 0.5628], ["Mg", 0.6572, 0.8867, 0.8227], ["Mg", 0.4772, 0.6741, 0.7382], ["O", 0.941, 0.3224, 0.6066], ["O", 0.7521, 0.9688, 0.578], ["O", 0.1554, 0.4098, 0.165], ["Mg", 0.6696, 0.5543, 0.1831], ["O", 0.3039, 0.9905, 0.0688], ["Ti", 0.364, 0.1744, 0.655], ["O", 0.9397, 0.7748, 0.565], ["O", 0.5146, 0.7949, 0.8633], ["Ti", 0.8582, 0.8707, 0.6633], ["O", 0.3158, 0.5994, 0.6991], ["Mg", 0.5475, 0.2493, 0.1635], ["Ti", 0.589, 0.4338, 0.9342], ["O", 0.9303, 0.2603, 0.1554], ["O", 0.584, 0.5294, 0.7936], ["O", 0.1027, 0.6109, 0.0452], ["Mg", 0.545, 0.3728, 0.694], ["Mg", 0.5961, 0.754, 0.0345], ["Ti", 0.4016, 0.5439, 0.0565], ["Mg", 0.8542, 0.6504, 0.4859], ["O", 0.028, 0.8281, 0.9568], ["Ti", 0.1871, 0.1811, 0.8375], ["O", 0.9717, 0.9998, 0.6307], ["O", 0.5842, 0.4184, 0.5373], ["O", 0.745, 0.0711, 0.1317], ["O", 0.5274, 0.0767, 0.2641], ["Mg", 0.7169, 0.1108, 0.3064], ["O", 0.6615, 0.0636, 0.8757], ["Ti", 0.9704, 0.3514, 0.7831], ["Mg", 0.1214, 0.4912, 0.3816], ["Ti", 0.1295, 0.712, 0.9139], ["O", 0.9955, 0.374, 0.356], ["O", 0.3508, 0.5363, 0.2088], ["O", 0.7172, 0.8684, 0.9842], ["O", 0.5124, 0.1389, 0.0361], ["O", 0.3691, 0.7889, 0.3122], ["Mg", 0.8624, 0.493, 0.9983], ["Mg", 0.7512, 0.6065, 0.76], ["O", 0.5054, 0.1057, 0.6856], ["Ti", 0.7883, 0.7815, 0.2869], ["O", 0.1367, 0.3328, 0.7687], ["O", 0.1006, 0.061, 0.8888], ["O", 0.2182, 0.1079, 0.6776], ["O", 0.6231, 0.1674, 0.4524], ["O", 0.5065, 0.7132, 0.5705], ["O", 0.0888, 0.6575, 0.7694], ["Ti", 0.1862, 0.6716, 0.6415], ["O", 0.722, 0.7771, 0.7001], ["O", 0.2428, 0.8136, 0.8978], ["O", 0.2186, 0.8127, 0.5592], ["Mg", 0.4099, 0.9574, 0.2049], ["Mg", 0.8995, 0.9893, 0.459], ["O", 0.9051, 0.2139, 0.8261], ["O", 0.2876, 0.496, 0.9404], ["Mg", 0.8961, 0.9998, 0.1764], ["O", 0.2846, 0.0167, 0.3294], ["O", 0.696, 0.2865, 0.2486], ["O", 0.8738, 0.1505, 0.392], ["O", 0.3403, 0.1551, 0.8603], ["Ti", 0.8638, 0.8027, 0.9698], ["Mg", 0.072, 0.7484, 0.4388], ["Mg", 0.3861, 0.81, 0.4864], ["O", 0.4708, 0.3217, 0.3055], ["Ti", 0.6311, 0.0191, 0.0396], ["Mg", 0.2464, 0.189, 0.3828], ["Mg", 0.7351, 0.2403, 0.8532], ["Mg", 0.1522, 0.9444, 0.0084], ["O", 0.7141, 0.7351, 0.4261], ["O", 0.561, 0.3009, 0.8508], ["O", 0.3789, 0.3309, 0.6868], ["Ti", 0.3218, 0.3719, 0.2548], ["Mg", 0.9605, 0.0505, 0.7975], ["O", 0.5048, 0.9396, 0.4791], ["O", 0.6131, 0.513, 0.334], ["Mg", 0.6081, 0.5953, 0.49], ["O", 0.3647, 0.7068, 0.0734], ["O", 0.8677, 0.9064, 0.8243], ["O", 0.2774, 0.2214, 0.2057], ["O", 0.1116, 0.5901, 0.5284], ["O", 0.164, 0.825, 0.1755], ["Mg", 0.3886, 0.8586, 0.9714], ["Ti", 0.8538, 0.3518, 0.2501], ["O", 0.8986, 0.8213, 0.1334], ["O", 0.4722, 0.3861, 0.0612], ["O", 0.2491, 0.3743, 0.3879], ["Ti", 0.6123, 0.364, 0.3884], ["O", 0.827, 0.653, 0.9263], ["O", 0.1025, 0.1585, 0.4626], ["Ti", 0.1514, 0.9594, 0.2696], ["Ti", 0.2815, 0.7025, 0.2214], ["Ti", 0.1453, 0.4398, 0.0137], ["O", 0.731, 0.3859, 0.9698], ["O", 0.0643, 0.0494, 0.1666], ["O", 0.5231, 0.9038, 0.0849], ["O", 0.1549, 0.6443, 0.3051], ["O", 0.9257, 0.6942, 0.3328]]}, "run_times": ["r²SCAN and HSE06 on the channel's crystal in our DFT code (8 atoms): 46 s on 16 vCPUs (Intel Xeon).", "melt, quench and vibrations of the glass with PET-MAD, 6 runs (120 atoms): 4,976 to 8,808 s each on 4 vCPUs (AMD EPYC).", "r²SCAN relaxation of the glass in our DFT code, 6 runs (120 atoms): 245 to 860 s each on 16 vCPUs (AMD EPYC, Intel Xeon).", "levels of the glass in our DFT code, once with HSE06 and twice with dielectric-dependent PBE0, 6 runs (120 atoms): 356 to 1,437 s each on 16 vCPUs (AMD EPYC, Intel Xeon).", "melt and quench of the insulator on the channel with PET-MAD, 10 runs (244 atoms): 561 to 2,334 s each on 16 vCPUs (AMD EPYC, Intel Xeon).", "r²SCAN relaxation of the stack in our DFT code, 10 runs (244 atoms): 209 to 630 s each on 16 vCPUs (AMD EPYC, Intel Xeon)."]}